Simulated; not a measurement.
{"formula": "Y(NH3)5(BH4)3", "space_group": "P6_3", "property": "refractive index and optical absorption", "method": {"name": "r²SCAN+rVV10 by independent particles, moved to HSE06's gap, without excitons, local fields, phonons or spin–orbit coupling", "program": "dft", "known_error": "In our tests on three crystals of molecules or rare-gas atoms the refractive index was 6 to 9% too high, partly because their relaxed cells are denser than the measured ones."}, "notes": ["The onsets rest on HSE06's gap, which is too narrow in such crystals, and leave out excitons, which lower a real edge and so take back much of that error, or reverse it. In our two tests, that gap lay 0.3 and 0.4 eV above the measured edge of absorption.", "Coordinates of k are in the reciprocal axes of the conventional cell.", "The remaining notes are on the crystal's structure and ground state.", "In a crystal of molecules, the gap in r²SCAN+rVV10 was typically 35 to 45% narrower than by G₀W₀ in our tests."], "values": {"refractive_index_at_long_wavelengths": 1.52, "electronic_permittivity": 2.31, "refractive_index_at_589_nm": 1.54, "refractive_index_at_589_nm_by_polarisation": {"across c": 1.54, "along c": 1.52}, "birefringence_at_long_wavelengths": 0.019, "birefringence_at_589_nm": 0.021, "abbe_number": 47, "onset_of_direct_absorption_at_1_per_μm_eV": 6.62, "onset_above_band_gap_eV": 0.18, "onset_of_direct_absorption_at_10_per_μm_eV": 6.89, "direct_absorption_at_589_nm_per_μm": 0, "efficiency_of_an_ideal_solar_cell_0.5_μm_thick_by_direct_absorption_percent": 0.0}, "structure": {"cell": {"a": 9.124, "c": 9.247}, "sites": [["N", "2b", "1/3", "2/3", 0], ["N", "2b", "1/3", "2/3", 0.5274], ["N", "6c", 0.0681, 0.39, 0.3131], ["H", "6c", 0.0472, 0.6665, 0.3648], ["H", "6c", 0.0246, 0.218, 0.7177], ["H", "6c", 0.066, 0.2922, 0.2583], ["H", "6c", 0.0383, 0.6071, 0.7858], ["H", "6c", 0.054, 0.3533, 0.4186], ["H", "6c", 0.0778, 0.6437, 0.1524], ["H", "6c", 0.1519, 0.471, 0.7419], ["H", "6c", 0.2292, 0.5682, 0.5742], ["H", "6c", 0.2358, 0.5598, 0.9557], ["Y", "2b", "1/3", "2/3", 0.2692], ["B", "6c", 0.0136, 0.3425, 0.7444]], "relaxed_in": "r²SCAN+rVV10", "starting_structure": "a calculated one from the Materials Project"}, "ground_state": {"method": "r²SCAN+rVV10", "program": "dft", "energy_above_hull_meV_per_atom": 35, "magnetic_order": "none"}, "notes_on_the_results": {"notes": ["Every transition is moved up by 1.00 eV, which makes the least direct gap 6.57 eV, as in HSE06. The band gap in HSE06 is 6.44 eV, and without phonons nothing is absorbed between the two.", "The transition across r²SCAN+rVV10's least direct gap, at a point near k = (0, 0, 0.13), is weak: its Kane energy 2|p|²/m is 0.06 eV, as a mean over polarisations (0.09 across c and 0.00 along c). That is summed over the 2 transitions within about 0.03 eV of the lowest. The first transition at that point whose mean Kane energy is 1 eV or more lies 0.71 eV higher.", "Some polarisation reaches 1 per μm at 6.60 eV, and at 6.71 eV all of them do, a spread of 0.10 eV. By axis, it is first reached at 6.60 eV across c and 6.71 eV along c.", "Up to 14 eV, the mean ε₂, smoothed by 0.1 eV, has peaks of 2.2 at 8.6 eV, 2.7 at 9.5 eV and 2.2 at 11.4 eV."]}, "run_times": {"this_property": ["HSE06 single point with band energies (72 atoms, 2×2×2 k-mesh, bands at 3 k-points): 30 s on 16 vCPUs (AMD EPYC).", "r²SCAN+rVV10 single point with independent-particle optics (72 atoms, 3×3×3 k-mesh, 258 bands, k·p interpolation between the k-points): 39 s on 16 vCPUs (AMD EPYC).", "r²SCAN+rVV10 single point with independent-particle optics (72 atoms, 3×3×3 k-mesh, 1 k-point for the optics, 132 empty bands): 27 s on 16 vCPUs (AMD EPYC).", "Together these used 26 vCPU-minutes."]}}